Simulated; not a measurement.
{"title": "CCl₂ leaving (*Si)₂CCl₂, on Si(100)-(2×1), with one Cl on each dimer atom (after 1 Cl₂)", "sort": "desorption of a product", "process": "chemical etching, by neutral molecules or atoms in a vacuum, with no ions, light or solvent", "equation": "(*Si)₂CCl₂ → the surface without it + CCl₂(g)", "notation": "A star marks an atom that is bound to the rest of the solid, a dot a dangling bond, and (g) one molecule or atom in the gas.", "surface": "Si(100)-(2×1), with one Cl on each dimer atom. C took the place of the reacting Si atom. The surface had already been through (*Si)₂(*SiCl)CCl + Cl₂(g) → (*Si)₂CCl₂ + *SiCl₂. Each earlier step gave the lowest such product that a search found, whatever its barrier.", "series": [{"series": "A surface atom desorbs with its end groups (the surface: Si(100)-(2×1), with one Cl on each dimer atom; the site: 1; the atom's end groups: Cl₂; the atom's bonds to the solid: 2; the earlier steps: 1 × Cl₂; what leaves with it: Cl₂)", "what_changes": "the reacting element", "here": "C"}, {"series": "A surface atom desorbs with its end groups (the surface: Si(100)-(2×1), with one X on each dimer atom; the site: 1; the atom's end groups: X₂; the atom's bonds to the solid: 2; the earlier steps: 1 × X₂; the reacting element: C; what leaves with it: X₂)", "what_changes": "the halogen X", "here": "Cl"}], "method": {"slab": "The slab was cut from the bulk crystal, with 7 atomic layers and an H-capped back. The lowest 2 layers and their H are held. For this record DFT relaxed all but the 32 held atoms of the slab's 82 (Si₅₅CH₁₆Cl₁₀), in a periodic cell of 10.87 by 10.87 Å at 90° (1.18 nm²) that is 27.5 Å high. The cell's sides and the held atoms' places were set beforehand, with our DFT code, another plane-wave PAW code.", "dft": "Plane-wave PAW DFT in VASP 6.6.1, with a cutoff of 500 eV, a 2×2 mesh of k-points shifted from Γ by 0.5 and 0.5 of a step, Gaussian smearing of 0.01 eV and a dipole correction. Each gas is one molecule in a box, at the same cutoff. The PAW datasets are VASP's C_GW_new, Cl_h, H_GW and Si, whose projectors are applied in real space on slabs. Structures were converged on r²SCAN+rVV10's own forces, to 0.03 eV/Å unless a doubt says otherwise, by our optimiser, in which a learned potential only chooses the next point. Each energy is then a single point from a fresh start, with its total moment held at a whole number. Where a closed shell on a slab had orbitals that polarise easily, or a narrow gap, a start with opposed moments was tried too, and a triplet if that won, if the gap was narrow or, in r²SCAN+rVV10, if one atom had filled and empty levels close together. A molecule with a small gap was tried at other total moments. Other methods began from r²SCAN+rVV10's moments, and on a slab kept an open shell's total. The lowest state is given, and that search can miss a lower one. The values in HSE06-D3(BJ), rev-vdW-DF2 and RPBE are such single points on r²SCAN+rVV10's structures, and not those methods' own minima or saddles. RPBE has no dispersion term, so can put a state that dispersion binds, as it does a large adsorbed molecule, far too high. Short launches in RPBE start each run, seed its spins, and print the charges of r²SCAN+rVV10's orbitals, which they then hold still. Their energies and forces, of which VASP can warn, aren't used. HSE06's exact exchange is on VASP's coarser grid (PRECFOCK = Fast), which by an estimate puts about 1% of such cases off by 0.02 to 0.05 eV, or over 10% of a small value.", "search": "Paths were searched with the potential PET-MAD (PET-MAD-S 1.6, learned from r²SCAN without spin), with D3(BJ) added. From 2 choices of reacting atoms it relaxed 288 poses with the bonds half made, tried to climb from 7 of them to saddles, and drove the bonds from 30 other starts, and found 16 paths, repeats included. The choices were of these sorts: directly; with its two neighbours drawn together. 5 of the lowest paths were then tried in DFT. A path, or another reaction altogether, may exist. Beside those counts, a second search from 23 new starts, with another learned potential, offered DFT two further paths. The lowest product was also sought by a second search, from new starts.", "zero_point_terms": "They are harmonic, from the vibrations of 11 atoms at and around the reacting bonds, with all the others held. DFT's are from central differences of 0.03 Å, which soften the turning of an X–H, so that a free H₂'s or HF's reads up to about 200i cm⁻¹. "}, "known_errors": ["Against seven measured activation energies of eliminations from silanes, halodisilanes and germanes in the gas, r²SCAN+rVV10 with zero-point terms was off by 0.18 eV on average (8%), and missed our mark on the changes between like reactions (0.28 eV off, or about 100% of their mean size). On those molecules ωB97M-V (7%) and CCSD(T) (5%) met our marks. Taking SiF₂, SiCl₂, GeCl₂ or GeBr₂ out of a whole dimer on a perfect (100) terrace needed about twice the energy that their measured desorption temperatures imply (2.1 eV or 93% more, for an assumed prefactor of 10¹⁴ per second), which missed our mark, so a real face probably loses them by another route. These checks, and any counts of repeated searches, are from calculations in our DFT code, another code. The quickest 26 of 28 steps that were searched afresh in both codes had the same sort of outcome, though in one a search found only a part of the path. Their r²SCAN+rVV10 barriers and other energies differed by a mean 0.018 eV (under 2%), and by at most 0.05 eV but for two reaction energies (0.13 and 0.28 eV), whose searches probably found different products. The other 2 weren't compared.", "In a random 44 steps with a whole barrier, a harder search from another seed moved that by a mean 0.04 eV (3%), and lowered no highest saddle by over 0.05 eV, but in two it found only a barrier 0.3 or 0.5 eV (5 or 48%) higher. Of eight with a partial or stray path, it lowered one by 1.05 eV (75% of those barriers' mean). Of 11 with no barrier, it gave a saddle in one. ", "Energies are electronic ones, extrapolated to no smearing, with no zero-point, thermal or entropy terms and no spin–orbit coupling. They hold for this slab and coverage, and the slab's size wasn't varied for this case.", "A surface that earlier steps prepared may not be in its lowest form. "], "doubts": ["Some of these results are doubtful; see the notes after them."], "reacting_bonds": {"mechanism_searched": "The reacting C atom and its Cl₂ are drawn away from every atom that holds them.", "where_the_product's_search_began": "directly", "bonds_to_break": ["C49–Si41", "C49–Si48"]}, "outcome": "No path for this step was found, so the barrier is unknown. The search ended thus: “The search hadn't ended after 414 DFT calculations.” The product is the lowest that a separate search with the potential found, relaxed by DFT.", "values": [{"quantity": "barrier", "definition": "No path was found.", "eV": null}, {"quantity": "reaction energy", "definition": "The energy of the products apart less that of the surface before the step. It's negative where the step releases energy. The surface after is the lowest of 2 relaxed forms.", "eV": {"r²SCAN+rVV10": 3.04, "HSE06-D3(BJ)": 3.14, "rev-vdW-DF2": 2.91, "RPBE": 1.31}, "agreement": "The slab's 3 methods with dispersion agree on the sign, and span 0.23 eV, or 8% of r²SCAN+rVV10's value. RPBE, without dispersion, has the same sign as r²SCAN+rVV10.", "zero_point_term_to_add_eV": {"r²SCAN+rVV10": -0.13}}], "states": {"about": "All of these are r²SCAN+rVV10's, unless a key names another method. An atom's number is its place in the cell, and a bonded neighbour is any atom within about 1.3 times the sum of the covalent radii, which at a saddle can be a mere contact. Energies count from the surface before the step, with any arriving gas far away. A slab's gap and edges are those of the whole thin slab at its k-points, surface states and underside included, so they aren't the material's own. Those points omit Γ, so they can overstate even the slab's gap, and serve only to compare states. Where a molecule has no bound empty level, its LUMO is a state of its box. The dipole is the whole cell's, and is positive where its positive end is on top. Bader's charges are left out where their basins were doubtful, and on a slab with covalent bonds between like atoms, where their signs can mislead. Hirshfeld's are on another scale, and are usually several times smaller. ", "in_order": [{"state": "the surface before the step", "is": "a minimum", "energy_eV": 0.0, "lengths_Å": {"C49–Si41": 1.97, "C49–Si48": 1.97}, "bonded_neighbours_Å": {"Si41": "C49 1.97, Si37 2.34, Si34 2.35, Si50 2.40", "Si48": "C49 1.97, Si36 2.35, Si33 2.36, Si56 2.42", "C49": "Cl73 1.80, Cl81 1.80, Si41 1.97, Si48 1.97"}, "hirshfeld_charges_e": {"Si41": 0.07, "Si48": 0.07, "C49": -0.1}, "gap_eV": {"r²SCAN+rVV10": 1.51, "HSE06-D3(BJ)": 1.97}, "band_edges_from_the_vacuum_eV": {"r²SCAN+rVV10": {"highest_filled": -6.2, "lowest_empty": -4.69}, "HSE06-D3(BJ)": {"highest_filled": -6.54, "lowest_empty": -4.57}}, "dipole_e_Å": -0.62}, {"state": "the surface after the step", "is": "a minimum", "bonded_neighbours_Å": {"Si41": "Si37 2.35, Si34 2.37, Si50 2.47", "Si48": "Si36 2.35, Si33 2.37, Si56 2.47"}, "hirshfeld_charges_e": {"Si41": 0.02, "Si48": 0.02}, "gap_eV": {"r²SCAN+rVV10": 0.99, "HSE06-D3(BJ)": 1.4}, "band_edges_from_the_vacuum_eV": {"r²SCAN+rVV10": {"highest_filled": -6.25, "lowest_empty": -5.26}, "HSE06-D3(BJ)": {"highest_filled": -6.53, "lowest_empty": -5.13}}, "dipole_e_Å": -0.62}, {"state": "the leaving gas", "is": "a molecule of CCl₂", "bonded_neighbours_Å": {"C49": "Cl81 1.72, Cl73 1.72"}, "hirshfeld_charges_e": {"C49": -0.03}, "homo_lumo_gap_eV": {"r²SCAN+rVV10": 2.25, "HSE06-D3(BJ)": 3.38}}]}, "structures": {"about": "Positions in Å of the reacting groups and the atoms that hold them, with the vacuum along +z. The minima and saddles are r²SCAN+rVV10's. The slab is periodic in its plane, so two bonded atoms may be printed a cell apart.", "the surface before the step": "Si33 -0.03 5.45 12.42; Si34 2.67 8.19 12.41; Si36 2.86 2.73 12.34; Si37 5.39 5.39 12.24; Si41 3.97 6.65 13.61; Si48 1.53 4.16 13.63; C49 2.71 5.46 14.53; Si50 5.78 7.59 14.89; Si56 0.60 2.33 14.92; Cl73 1.67 6.51 15.55; Cl81 3.63 4.48 15.73", "the surface after the step": "Si33 0.02 5.45 12.44; Si34 2.71 8.14 12.44; Si36 2.77 2.79 12.25; Si37 5.36 5.39 12.25; Si41 3.84 6.47 13.68; Si48 1.69 4.31 13.68; Si50 5.73 7.48 14.91; Si56 0.67 2.43 14.91"}, "notes_on_the_results": {"doubts": ["The layer is crowded, with a Cl of the reacting atom 2.80 Å from another atom's, and the energies include that strain or its relief."]}, "run_times": ["r²SCAN+rVV10 relaxation in VASP, with the learned potential PET-MAD choosing the steps, 2 runs (80 atoms): 346 to 830 s each on 16 vCPUs (AMD EPYC, Intel Xeon).", "r²SCAN+rVV10 single point in VASP, after a rough start in RPBE, 7 runs (79 to 82 atoms): 306 to 1,811 s each on 32 vCPUs (AMD EPYC, Intel Xeon).", "search for the lowest product with the learned potential PET-MAD and D3(BJ), 2 runs (82 atoms): 176 to 188 s each on 16 vCPUs (AMD EPYC).", "r²SCAN+rVV10 relaxation of a molecule in VASP, with the learned potential PET-MAD choosing the steps, 2 runs (2 to 3 atoms): 76 to 92 s each on 8 vCPUs (AMD EPYC).", "r²SCAN+rVV10 single point of a molecule in VASP, after a rough start in RPBE, 2 runs (2 to 3 atoms): 118 to 130 s each on 8 vCPUs (AMD EPYC).", "r²SCAN+rVV10 relaxation in VASP, with the learned potential PET-MAD choosing the steps, 4 runs (79 to 82 atoms): 475 to 557 s each on 32 vCPUs (AMD EPYC, Intel Xeon).", "relaxations with the learned potential PET-MAD and D3(BJ) (82 atoms): 100 s on 8 vCPUs (AMD EPYC).", "search for the step's paths with the learned potential PET-MAD and D3(BJ), 2 runs (82 atoms): 1,569 to 2,108 s each on 16 vCPUs (AMD EPYC).", "starts for a second search with the learned potential PET-MAD and D3(BJ), 2 runs (82 atoms): 92 to 126 s each on 8 vCPUs (AMD EPYC, Intel Xeon).", "searches for saddles and their ends with a learned potential, and not DFT, 2 runs (82 atoms): 25 to 47 s each on one shared H100.", "single points on a second search's paths with the learned potential PET-MAD and D3(BJ), 2 runs (82 atoms): 31 to 87 s each on 4 vCPUs (AMD EPYC, Intel Xeon).", "r²SCAN+rVV10 search for saddles and their ends in VASP, with the learned potential PET-MAD choosing the steps, 2 runs (82 atoms): 75,716 to 86,668 s each on 32 vCPUs (AMD EPYC).", "first guesses at the step's saddles with the learned potential PET-MAD and D3(BJ) (82 atoms): 138 s on 16 vCPUs (AMD EPYC).", "relaxations with a learned potential, and not DFT (79 atoms): 5 s on one shared H100.", "checks of the proposed structures with the learned potential PET-MAD and D3(BJ) (82 atoms): 29 s on 8 vCPUs (AMD EPYC).", "rev-vdW-DF2 single point of a molecule in VASP, after a rough start in RPBE (3 atoms): 94 s on 8 vCPUs (Intel Xeon).", "RPBE single point of a molecule in VASP, after a rough start in RPBE (3 atoms): 54 s on 8 vCPUs (Intel Xeon).", "HSE06-D3(BJ) single point of a molecule in VASP, after a rough start in RPBE (3 atoms): 74 s on 8 vCPUs (Intel Xeon).", "rev-vdW-DF2 single point in VASP, after a rough start in RPBE, 2 runs (79 to 82 atoms): 261 to 816 s each on 16 vCPUs (AMD EPYC).", "RPBE single point in VASP, after a rough start in RPBE, 2 runs (79 to 82 atoms): 156 to 543 s each on 16 vCPUs (AMD EPYC).", "HSE06-D3(BJ) single point in VASP, after a rough start in RPBE, 2 runs (79 to 82 atoms): 815 to 2,477 s each on 32 vCPUs (AMD EPYC, Intel Xeon).", "r²SCAN+rVV10 force constants by finite differences in VASP, 2 runs (79 to 82 atoms): 3,705 to 5,232 s each on 32 vCPUs (Intel Xeon).", "r²SCAN+rVV10 force constants by finite differences in VASP (3 atoms): 485 s on 8 vCPUs (Intel Xeon)."]}